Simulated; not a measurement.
{"formula": "WCo5Pt6", "space_group": "Cmmm", "property": "Bader charges", "method": {"name": "r²SCAN, with Bader's analysis of the density", "program": "our DFT code", "known_error": "In our tests on over 100 crystals, our DFT code's and VASP's mean charges of an element differed by 0.01 e in the median, and by about 0.3 e at most, in perchlorates, where our DFT code's match a calculation with all the electrons."}, "notes": ["Sites are numbered by element in the order of the structure's list, and are given only where an element's atoms differ by 0.05 e or more.", "A Bader charge is not an oxidation state: in a salt it's usually smaller, and in an alloy it also counts how the atoms share the space.", "Our own script averages the atoms' charges, and gives any maximum of the density on a bond between two like atoms of a non-metal or metalloid to those atoms.", "Electrons between the atoms, as in an electride, count as an atom's unless the density has a maximum there.", "The values leave out spin–orbit coupling.", "The remaining notes are on the crystal's structure and ground state.", "r²SCAN puts the magnetic metals Cr, Fe and Co too low in energy beside many of their compounds, so one that has been made can seem unstable, most of all where that element is among its competing phases.", "r²SCAN can give a metal moments that are too large, or that the real one lacks, and can choose the wrong order."], "structure": {"cell": {"a": 3.814, "b": 11.551, "c": 7.462}, "sites": [["W", "2a", 0, 0, 0], ["Co", "2d", 0, 0, 0.5], ["Co", "4i", 0, 0.337, 0], ["Co", "4j", 0, 0.3335, 0.5], ["Pt", "4l", 0, 0.5, 0.2528], ["Pt", "8n", 0, 0.1678, 0.2485]], "relaxed_in": "r²SCAN", "starting_structure": "a calculated one from the Alexandria database"}, "values": {"mean_charges_e": {"W": 1.27, "Co": 0.52, "Pt": -0.64}, "charges_of_unlike_sites_e": {"Co1": 0.55, "Co2": 0.48, "Co3": 0.54}, "mean_basin_volumes_Å3": {"W": 12.5, "Co": 10.2, "Pt": 16.8}}, "ground_state": {"method": "r²SCAN", "program": "our DFT code", "energy_above_hull_meV_per_atom": 27, "magnetic_order": "ferrimagnetic"}, "run_times": {"this_property": ["Our DFT code, r²SCAN single point with Bader charges (12 atoms, 540 k-points, spin-polarised): 2.8 min on 16 vCPUs (Intel Xeon)."]}}